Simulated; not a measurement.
{"formula": "Cd(H2PO2)2", "space_group": "C2/c", "property": "effective masses", "method": {"name": "r²SCAN+rVV10 without spin–orbit coupling or phonons, as the bare bands' conductivity masses, averaged over each edge's carriers at 300 K", "program": "The DFT code and BoltzTraP2 26.3.1", "known_error": "We have no test on bands as narrow as its holes', whose masses depend strongly on the functional, and whose real carriers often hop as small polarons, while in our tests the electrons' masses of 12 semiconductors were 8% off HSE06's."}, "notes": ["The layers lie in the bc plane.", "A carrier's mass is the harmonic mean over directions.", "The distance to the next band is the least at one k-point, among the states within 0.1 eV of the edge.", "Coordinates of k are in the reciprocal axes of the conventional cell.", "The remaining notes are on the crystal's structure and ground state.", "The gap in r²SCAN+rVV10 is typically 20 to 30% too narrow, by our tests."], "caution": "Some of these results are doubtful; see the notes after them.", "structure": {"cell": {"a": 15.118, "b": 5.468, "c": 6.397, "beta": 103.09}, "sites": [["Cd", "4e", 0, 0.1759, 0.25], ["H", "8f", 0.1706, 0.2114, 0.9423], ["H", "8f", 0.2215, 0.3005, 0.6512], ["P", "8f", 0.1427, 0.3095, 0.734], ["O", "8f", 0.0727, 0.1322, 0.6077], ["O", "8f", 0.1153, 0.4272, 0.246]], "relaxed_in": "r²SCAN+rVV10", "starting_structure": "a measured one from the Crystallography Open Database"}, "values": {"electron_mass_mₑ": 2.0, "electron_masses_by_direction_mₑ": {"at 24° from c": 1.1, "at 12° from [101]": 2.5, "along b": 5.8}, "electron_mass_within_layers_mₑ": 2.0, "electron_density_of_states_mass_mₑ": 5.6, "effective_density_of_conduction_states_at_300_K_per_cm3": 3.3e+20, "conduction_bottom_at": "near k = (0.66, 0.06, −0.11)", "distance_to_the_next_conduction_band_eV": 0.53, "hole_mass_mₑ": 4.5, "hole_masses_by_direction_mₑ": {"along c": 3.1, "along b": 5.8, "normal to the bc plane": 6.0}, "hole_mass_within_layers_mₑ": 4.0, "hole_density_of_states_mass_mₑ": 8.6, "effective_density_of_valence_states_at_300_K_per_cm3": 6.3e+20, "valence_top_at": "near k = (1.01, 0.4, −0.36)", "distance_to_the_next_valence_band_eV": 0.0}, "ground_state": {"method": "r²SCAN+rVV10", "program": "dft", "energy_above_hull_meV_per_atom": 50, "magnetic_order": "none"}, "notes_on_the_results": {"notes": ["HSE06 puts the conduction bottom near k = (1, 0.24, 0), so the electrons' masses may differ from these."]}, "run_times": {"this_property": ["r²SCAN+rVV10 single point with band energies, 5 runs (22 atoms, 48 k-points): from 8 s (bands at 70 k-points) to 26 s (bands at 320 k-points) on 16 vCPUs (AMD EPYC), summing to 79 s.", "r²SCAN+rVV10 single point with band energies (22 atoms, 48 k-points, bands at 2 k-points): 7 s on 4 vCPUs (AMD EPYC).", "BoltzTraP2, band interpolation and Boltzmann transport (22 atoms, 5 bands, 587 irreducible k-points): 9 s on 4 vCPUs (AMD EPYC).", "Together these used 22 vCPU-minutes."]}}